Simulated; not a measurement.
{"formula": "Mn6Ga2N", "space_group": "P4/mmm", "property": "electric field gradients and quadrupole couplings", "method": {"name": "r²SCAN", "program": "dft", "known_error": "In our tests on 74 crystals, none a known magnet or with a U, 83 quadrupole couplings lay typically 10% from the measured ones, but small ones can be far off, and in four salts with nearly degenerate d orbitals Fe's Mössbauer splittings were mostly 1.6 to 3 times too large."}, "notes": ["The gradients are for atoms at rest. Vzz is the tensor's principal value of largest size. A coupling is the size of eQVzz/h, for the isotope's tabulated quadrupole moment Q (Stone, IAEA, INDC(NDS)-0833, 2021). A site's number counts its element's sites in the structure's order.", "The gradients are those of the magnetic state, whose order, uneven filling of the orbitals or slight distortion can give a site a gradient or an asymmetry that the structure's symmetry forbids. Where it makes a site's atoms differ, the largest is given. An NQR line leaves out the hyperfine field of that order, which would split it.", "The remaining notes are on the crystal's structure and ground state.", "r²SCAN can give a metal moments that are too large, or that the real one lacks, and can choose the wrong order.", "r²SCAN's large moments on Mn made several metals' volumes over 5% too large in our tests."], "caution": "Some of these results are doubtful; see the notes after them.", "values": {"sites": {"Mn1": {"Vzz_1e21_V_per_m2": 1.81, "asymmetry": 0.44, "isotope": "55Mn", "quadrupole_coupling_size_MHz": 14.5, "highest_NQR_line_MHz": 4.19}, "Mn2": {"Vzz_1e21_V_per_m2": -7.7, "asymmetry": 0.01, "isotope": "55Mn", "quadrupole_coupling_size_MHz": 61.4, "highest_NQR_line_MHz": 18.4}, "Mn3": {"Vzz_1e21_V_per_m2": -4.47, "asymmetry": 0.0, "isotope": "55Mn", "quadrupole_coupling_size_MHz": 35.7, "highest_NQR_line_MHz": 10.7}, "Ga": {"Vzz_1e21_V_per_m2": 0.98, "asymmetry": 0.0, "Vzz_axis": "along c", "isotope": "69Ga", "quadrupole_coupling_size_MHz": 4.03, "highest_NQR_line_MHz": 2.02}, "N": {"Vzz_1e21_V_per_m2": -0.35, "asymmetry": 0.0, "isotope": "14N", "quadrupole_coupling_size_MHz": 0.172, "highest_NQR_line_MHz": 0.129}}}, "structure": {"cell": {"a": 3.992, "c": 7.694}, "sites": [["Mn", "2e", 0, 0.5, 0.5], ["Mn", "2f", 0, 0.5, 0], ["Mn", "2g", 0, 0, 0.2588], ["Ga", "2h", 0.5, 0.5, 0.2608], ["N", "1a", 0, 0, 0]], "relaxed_in": "r²SCAN", "starting_structure": "a calculated one, made by putting other elements into a structure from the Materials Project or the Crystallography Open Database and relaxing it with the learned potential PET-OMat"}, "ground_state": {"method": "r²SCAN", "program": "dft", "energy_above_hull_meV_per_atom": 17, "magnetic_order": "ferrimagnetic"}, "notes_on_the_results": {"notes": ["By Löwdin's projections, Ga's p orbital along the axis of Vzz holds 0.96 electrons, and the two across it 1.03 each on average. These counts move charge from anions to cations, so they compare only between sites with like neighbours, and to about 0.03 electron. In our tests an imbalance of under 0.2 electron followed the gradient poorly.", "At Mn1, Mn2, Mn3 and N, a coarser mesh of k-points may change the gradient by up to a quarter, or by 0.04 × 10²¹ V/m² where it is small."]}, "run_times": {"this_property": ["r²SCAN single point with electric field gradients, with its SCF unconverged (9 atoms, 3,150 k-points, spin-polarised): 3.8 min on 16 vCPUs (AMD EPYC).", "r²SCAN single point with electric field gradients, 2 runs (9 atoms, spin-polarised): 84 s (3,150 k-points) and 4.0 min (1,452 k-points) on 16 vCPUs (AMD EPYC).", "r²SCAN single point, with its SCF unconverged (9 atoms, 784 k-points, spin-polarised): 6.3 min on 4 vCPUs (AMD EPYC).", "r²SCAN single point (9 atoms, 784 k-points, spin-polarised): 94 s on 16 vCPUs (AMD EPYC).", "Together these used 3.3 vCPU-hours."]}}